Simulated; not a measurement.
{"formula": "YbAg2", "space_group": "I4/mmm", "property": "surface energy and work function", "of": {"face": "(1 1 0)", "termination": "YbAg2, with YbAg2 at 2.60 Å beneath it as cut"}, "method": {"name": "r²SCAN on a slab", "program": "dft", "known_error": "In our r²SCAN tests on four faces of Fe and Ni, work functions were 0.25 to 1.0 eV too low, and Fe's mean surface energy matched measurement; other magnets' are untested."}, "notes": ["The slab was started in the crystal's magnetic order, and no other was tried at the face.", "The surface stress is rough: in our test on one face of a metal, it went from 0.8 to 1.9 N/m with the mesh and the thickness.", "The cut breaks 16.3 Yb–Ag (3.08 Å) and 8.1 Ag–Ag (2.96 Å) bonds per nm², for the two new faces together.", "The slab is bare and stoichiometric. A learned potential (PET-OMat) chose its cut and starting positions, from which r²SCAN relaxed it. A reconstruction may have been missed, and no other thickness was tried.", "The values leave out spin–orbit coupling.", "The remaining notes are on the crystal's structure and ground state.", "A real form can lie above another if it is made at high pressure or temperature. DFT can also misrank two forms, as r²SCAN puts rutile above anatase, and hcp Co above bcc.", "r²SCAN binds trivalent Yb too weakly, by about 0.6 eV for each Yb atom beyond its usual error, and divalent YbCl₂ by 0.4, in our tests against measurement. It also puts Yb's filled 4f levels too high, which narrows the gap of a compound of divalent Yb or closes it."], "caution": "Some of these results are doubtful; see the notes after them.", "structure": {"cell": {"a": 3.674, "c": 9.452}, "sites": [["Yb", "2a", 0, 0, 0], ["Ag", "4e", 0, 0, 0.3247]], "relaxed_in": "r²SCAN", "starting_structure": "a calculated one from the Materials Project", "slab": {"atoms": 12, "thickness_A": 10.4, "surface_cell": {"a": 5.2, "b": 5.39, "gamma": 118.8}}}, "values": {"surface_energy_J_per_m2": 0.81, "work_function_eV": 3.24, "tensile_surface_stress_averaged_over_directions_N_per_m": 0.7, "outer_atoms_move_out_from_slab_middle_A": {"Ag": -0.13, "Yb": 0.13}}, "ground_state": {"method": "r²SCAN", "program": "dft", "energy_above_hull_meV_per_atom": 34, "magnetic_order": "antiferromagnetic", "kind_of_order_is_decided_in_this_method": false}, "notes_on_the_results": {"notes": ["Those differ slightly, which adds to the error of any difference between the runs, and can by itself fail a check.", "The remaining notes are on the crystal's structure and ground state.", "The crystal lies 34 meV per atom above another structure of this formula, one from the Materials Project in space group Imma.", "The magnetic order is undecided, since the lowest states are too close to rank with confidence. DFT often gives a metal weak moments that the real one lacks, so this one's may not be real.", "Spin–orbit coupling takes the ground state's density of states at the Fermi level from 1.09 to 1.88 per eV per atom. So large a change may come from a sharp peak, and is then unreliable."]}, "run_times": {"this_property": ["The learned potential PET-OMat, first guess at the structure, which DFT may not use (6 atoms): 9 s on 4 vCPUs (AMD EPYC).", "The learned potential PET-OMat, screening and relaxations of candidate slabs, 3 runs (at most 96 atoms): from 30 s (1 face) to 2.4 min (12 faces) on 16 vCPUs, summing to 3.4 min.", "r²SCAN relaxation in a fixed cell (12 atoms, 49 k-points, spin-polarised, cell with vacuum, 5 steps): 4.3 min on 16 vCPUs (AMD EPYC).", "r²SCAN single point, 3 runs (spin-polarised): from 94 s (6 atoms, 1,573 k-points) to 2.5 min (12 atoms, 121 k-points, cell with vacuum) on 16 vCPUs, summing to 5.7 min.", "r²SCAN single point (18 atoms, 121 k-points, spin-polarised, cell with vacuum): 29 min on 32 vCPUs (Intel Xeon).", "r²SCAN relaxation in a fixed cell, 4 runs (spin-polarised, cell with vacuum): from 25 s to 2.9 min (both of those: 18 atoms, 35 k-points, 4 steps) on 16 vCPUs, summing to 5.6 min.", "r²SCAN single point, with its SCF unconverged (18 atoms, 121 k-points, spin-polarised, cell with vacuum): 6.3 min on 16 vCPUs (AMD EPYC).", "r²SCAN single point, 5 runs (spin-polarised): from 31 s (6 atoms, 1,672 k-points) to 7.7 min (36 atoms, 48 k-points, cell with vacuum) on 16 vCPUs, summing to 19 min.", "Together these used 27 vCPU-hours.", "These runs were for 5 cuts of its faces together."]}}